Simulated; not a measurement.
{"formula": "CrP4", "space_group": "Cc", "property": "relaxed structure and formation energy", "method": {"name": "r²SCAN", "program": "dft", "known_error": "On magnetic metals in our tests, it missed measured formation enthalpies by 0.08 eV per atom and volumes by 2% on average. Its competing phases and elements may have used any of our builds. Put on one zero, their energies agreed within 0.13 meV per atom in nine of ten, but about one magnetic run in fifty ended in another state."}, "notes": ["A learned potential took the relaxation's first steps, and DFT finished it. No distortion of lower symmetry was looked for, except any that an order of spins or orbitals brings, so the crystal may be unstable against one.", "The hull is built from a list of measured and predicted phases of these elements, in the same method. Most of those were relaxed by a learned potential and then loosely by DFT, which in a few left the potential's cell as it was.", "In our tests the cohesive energies of 22 transition metals missed by 0.4 eV per atom on average, and a compound carries its elements' errors in proportion.", "The states at the Fermi level are averaged over about 0.1 eV.", "A label such as Cr1 counts that element's sites, in the structure's order.", "The formation energy is relative to antiferromagnetic bcc Cr and black P (measured enthalpies usually start from red P or else from white P, which lies higher).", "r²SCAN puts the magnetic metals Cr, Fe and Co too low in energy beside many of their compounds, so one that has been made can seem unstable, most of all where that element is among its competing phases. In our tests, the formation energies of CoSb, Co₂P, Zr₂Co, HfCo₂, FeGe, FeSi and Cr₃Si lay about 0.1 to 0.2 eV per atom above measured ones, but those of Pt's alloys with Cr or Fe (CrPt₃, FePt, FePt₃ and Fe₃Pt) lay about as far below.", "r²SCAN can give a metal moments that are too large, or that the real one lacks, and can choose the wrong order."], "structure": {"cell": {"a": 5.193, "b": 10.81, "c": 11.2, "beta": 93.15}, "sites": [["Cr", "4a", 0, 0.1013, 0], ["Cr", "4a", 0.2371, 0.2396, 0.2361], ["P", "4a", 0.0404, 0.1019, 0.7888], ["P", "4a", 0.0474, 0.4092, 0.7686], ["P", "4a", 0.1888, 0.4444, 0.9603], ["P", "4a", 0.1911, 0.2436, 0.4502], ["P", "4a", 0.3048, 0.0595, 0.5301], ["P", "4a", 0.312, 0.2568, 0.0301], ["P", "4a", 0.4307, 0.1084, 0.7186], ["P", "4a", 0.4394, 0.4189, 0.7069]], "relaxed_in": "r²SCAN", "before_relaxation": {"source": "a guess, made by putting other elements into another crystal's structure, and relaxing or resizing it with learned potentials", "space_group": "Cc", "cell": {"a": 5.18, "b": 10.768, "c": 11.045, "beta": 93.97}, "sites": [["Cr", "4a", 0, 0.1056, 0], ["Cr", "4a", 0.2264, 0.2305, 0.2261], ["P", "4a", 0.0312, 0.1106, 0.7848], ["P", "4a", 0.0404, 0.4183, 0.7658], ["P", "4a", 0.1873, 0.4517, 0.9594], ["P", "4a", 0.1878, 0.2392, 0.4453], ["P", "4a", 0.2978, 0.0552, 0.525], ["P", "4a", 0.3049, 0.2599, 0.0224], ["P", "4a", 0.4197, 0.1158, 0.7141], ["P", "4a", 0.4302, 0.4265, 0.7012]]}}, "values": {"formation_energy_eV_per_atom": -0.318, "energy_above_hull_meV_per_atom": 0, "cohesive_energy_eV_per_atom": 3.72, "band_gap_eV": 0.0, "states_at_fermi_level_per_eV_per_atom": 0.24, "unenhanced_sommerfeld_coefficient_mJ_per_K2_per_mol_of_atoms": 0.57, "density_g_per_cm3": 3.72, "volume_Å3_per_atom": 15.7, "magnetic_order": "antiferromagnetic", "kind_of_order_is_decided_in_this_method": true, "net_moment_μB_per_formula_unit": 0.0, "dimensions_of_bonding": 3, "is_polar": true, "nearest_neighbours_Å": {"P–P": 2.18, "Cr–P": 2.29}, "neighbours": {"Cr1 and Cr2": "6 P at 2.29 to 2.42 Å [CrP₆ octahedron, angles 81 to 100°]", "P1, P4, P6 and P8": "2 P at 2.19 to 2.25 Å and 2 Cr at 2.32 to 2.42 Å", "P2, P3 and P7": "3 P at 2.18 to 2.30 Å and 1 Cr at 2.29 to 2.37 Å", "P5": "3 P (1 at 2.18, 1 at 2.24 and 1 at 2.25 Å) and 1 Cr at 2.36 Å"}, "shortest_distances_of_other_pairs_Å": {"Cr–Cr": 3.22}, "lowest_mixture_of_other_formulas": [{"formula": "CrP2", "space_group": "Pnnm", "share_of_atoms": 0.6, "formation_energy_eV_per_atom": -0.419, "structure_is_by_analogy": true}, {"formula": "P", "space_group": "P2/c", "share_of_atoms": 0.4, "formation_energy_eV_per_atom": -0.02, "lies_below_the_elements_reference": true}], "energy_above_that_mixture_meV_per_atom": -58}, "notes_on_the_results": {"notes": ["Through its 6 P, each Cr shares edges with 2 Cr.", "Another structure of this formula, one built by analogy with a form of MnP₄, in space group C2/c, lies 1 meV per atom below the crystal, which counts as a tie, and has nearly the same volume.", "Its electrons could fill whole bands, but these overlap the next by at least 0.92 eV."]}, "run_times": {"relaxation_and_ground_state": ["The learned potential PET-OMat, first guess at the structure, which DFT may not use (20 atoms): 9 s on 4 vCPUs (Intel Xeon).", "r²SCAN single point (20 atoms, 40 k-points, spin-polarised): 29 s on 4 vCPUs (AMD EPYC).", "r²SCAN single point, 28 runs: from 12 s (20 atoms, 160 k-points, light settings) to 80 s (20 atoms, 320 k-points, spin-polarised) on 16 vCPUs (AMD EPYC), summing to 16 min.", "r²SCAN relaxation, 6 runs (20 atoms): from 26 s (147 k-points, 7 steps) to 1.8 min (147 k-points, spin-polarised, 12 steps) on 16 vCPUs (AMD EPYC), summing to 7.8 min.", "r²SCAN relaxation, with its SCF unconverged (20 atoms, 147 k-points, spin-polarised, 1 step): 6.6 min on 16 vCPUs (AMD EPYC).", "r²SCAN relaxation (20 atoms, 147 k-points, spin-polarised, 7 steps): 9.1 min on 32 vCPUs (AMD EPYC).", "r²SCAN single point with band energies (20 atoms, 320 k-points, bands at 358 k-points, spin-polarised): 2.9 min on 16 vCPUs (AMD EPYC).", "Together these used 14 vCPU-hours."]}}